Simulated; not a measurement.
{"property": "migration barrier, by several methods", "host": "HfO2", "host_structure": "monoclinic", "defect": "interstitial Fe", "charge": 3, "unpaired_electrons": 3, "definition": "The highest point of the lowest path that was found on which the guest can travel without end in at least one direction, counted from the defect's lowest form (a form is a relaxed local minimum), at a fixed charge and spin. As for diffusion in equilibrium, the path needn't pass through that form, though a guest that starts there has to get out of it first. The guest may take a host atom's site while that atom stays beside it (within 3.3 Å for the lowest form, unless the path has a lower one, and about 4.7 Å on the way, or 0.3 Å more in the larger cell). It leaves out the energy to form the defect, and any trapping at others. That path is r²SCAN's, for travel in all three dimensions, to within about 0.05 eV. A rough first look in r²SCAN tried the charges +3, +2, +1 and 0. This one was taken as the lowest of those over part of the gap. It needn't be the stable one at a given Fermi level.", "in_every_method": "The structures are r²SCAN's, in fixed supercells on the host's r²SCAN lattice, and the other methods' values are at those. A method shares the doubts of those that it builds on. There is no zero-point, thermal or spin–orbit term, and the two functionals have no added dispersion term. The number of unpaired electrons is held. A charged cell has a uniform background, and no correction, which would nearly cancel in a barrier.", "check_against_measurements": "The only measured barriers of interstitials in oxides were of H, Li and He in TiO₂, SnO₂ and In₂O₃. The methods agreed far better with each other than with those. The search can miss a lower form or path, which no later method would mend, and a measured barrier can include trapping or be along a harder direction.", "methods": [{"method": "r²SCAN", "program": "dft", "how": "Plane-wave PAW DFT, on the host's r²SCAN lattice, with the supercell fixed and all atoms free. Forms were relaxed from many starts and joined by climbing-image elastic bands, in r²SCAN at 420 eV, in 96 sites with one mean-value k-point. The search then went on from its low forms and hops in 240 sites with the Γ point. In all it took 309 relaxations and 186 bands in r²SCAN. r²SCAN's barrier is from single points on the deciding structures, at 520 eV with one mean-value k-point. Those runs were made earlier, and aren't among the times below.", "known_error": "It missed 5 measured barriers in oxides by 0.42 eV on average (at worst 1.16 too low).", "doubts": ["Some of these results are doubtful; see the notes after them."], "barrier_eV": 3.42, "notes_on_the_results": {"doubts": ["If the spin changes on the way, to 5 unpaired electrons, the barrier in r²SCAN could be as low as 3.09 eV. The crossing between the spins wasn't calculated.", "If the spin changes on the way, to 5 unpaired electrons, the barrier in HSE06 could be as low as 2.86 eV. The crossing between the spins wasn't calculated. That was in the earlier runs, in which HSE06 also relaxed the structures."]}}, {"method": "HSE06", "program": "dft", "how": "r²SCAN's value, plus the change from r²SCAN to HSE06 in self-consistent single points, in 96 sites at 520 eV with one mean-value k-point.", "known_error": "It missed 5 measured barriers in oxides by 0.44 eV on average (at worst 1.17 too low).", "barrier_eV": 3.34}, {"method": "RPA+ on r²SCAN's orbitals", "program": "dft", "how": "r²SCAN's value, plus the change from r²SCAN to exact exchange with random-phase correlation and a local short-range correction, evaluated once on r²SCAN's orbitals. That is for the whole cell of 96 sites at 500 eV, without the cores' correlation, at the one k-point (½, ½, 0).", "known_error": "It missed 5 measured barriers in oxides by 0.47 eV on average (at worst 1.16 too low). Another k-point moved its change by up to 0.24 eV in a test with a small gap, and by 0.03 or less in four others.", "barrier_eV": 3.43, "each_run_with_its_scf": ["104.3 minutes on 60 vCPUs, with 57 GiB", "81.9 minutes on 60 vCPUs, with 57 GiB"]}, {"method": "RPA+ on HSE06's orbitals", "program": "dft", "how": "HSE06's value, plus the change from HSE06 to exact exchange with random-phase correlation and a local short-range correction, evaluated once on HSE06's orbitals. That is for the whole cell of 96 sites at 500 eV, without the cores' correlation, at the one k-point (½, ½, 0).", "known_error": "It missed 5 measured barriers in oxides by 0.47 eV on average (at worst 1.16 too low). Other k-points moved its change by up to 0.05 eV in five hops in Si and Ge.", "barrier_eV": 3.48, "each_run_with_its_scf": ["125.4 minutes on 60 vCPUs, with 77 GiB", "112.7 minutes on 60 vCPUs, with 77 GiB"]}, {"method": "CCSD(T) embedded in RPA+", "program": "dft", "how": "The value in RPA+ on HSE06's orbitals, plus the change when coupled cluster with singles, doubles and perturbative triples replaces it for a region around the defect, in the same cell and at the same k-point. It keeps about 8 to 11 virtual natural orbitals for each occupied one, with an MP2 correction for more. The rest of the crystal stays in RPA+.", "known_error": "It missed 5 measured barriers in oxides by 0.46 eV on average (at worst 1.13 too low). A larger region or more virtual orbitals moved it by up to 0.03 eV in five simple closed-shell hops.", "why_null": "It wasn't run, since a region of whole shells, with all the nearest neighbours of the atoms that change, would have over about 33 occupied orbitals, the limit that was set for these machines' memory.", "barrier_eV": null}], "structures": {"about": "r²SCAN's places in the smaller cell, in Å, of the atoms near the change, at the minimum and then at the saddle, where like atoms are paired by nearness. The saddle needn't lie beside the minimum, so the arrows needn't show a single hop, and an atom's periodic image may be nearer to the guest than the place that is shown.", "unit_cell_ang": [[5.114, 0.0, 0.0], [0.0, 5.182, 0.0], [-0.871, 0.0, 5.223]], "supercell_ang": [[-1.741, 0.0, 10.446], [9.357, 0.0, 5.223], [-0.871, 10.363, 5.223]], "atoms": ["Fe 0.00 0.00 0.00 → -1.24 0.25 -0.95", "Hf -3.46 0.20 -1.51 → -4.21 -0.03 -0.72", "O 0.05 0.78 1.63 → 0.04 0.93 1.92", "O -0.05 -0.78 -1.63 → -0.03 -0.84 -1.78", "O -0.47 -1.60 0.79 → -0.45 -1.64 0.77", "O 0.47 1.60 -0.79 → 0.28 1.48 -0.72", "O -2.29 1.23 0.13 → -2.29 1.27 0.19", "O -5.19 -0.84 -1.79 → -5.17 -1.08 -2.01", "O -1.87 1.33 -2.47 → -1.70 1.32 -2.47", "O -4.60 1.75 -0.83 → -4.61 1.87 -0.79", "O -2.83 -1.28 -0.05 → -2.59 -1.11 -0.19", "O -5.62 -1.78 0.82 → -5.31 -1.38 0.50", "O -4.16 0.84 -3.43 → -4.24 0.92 -3.35", "O -2.31 -1.35 -2.67 → -2.17 -1.44 -2.78", "Hf -1.95 -0.24 1.68 → -1.61 -0.23 1.75", "Hf 1.95 0.24 -1.68 → 1.78 0.22 -1.55", "O 2.30 -1.23 -0.13 → 2.34 -1.24 -0.14", "O -4.98 0.79 1.77 → -4.96 0.82 1.64", "Hf -1.28 2.84 -1.09 → -1.29 2.93 -1.10", "Hf -1.31 -2.48 -1.09 → -1.22 -2.52 -1.14", "Hf -0.80 -0.17 -3.70 → -0.79 -0.23 -3.80", "Hf 1.31 2.48 1.09 → 1.22 2.38 1.12", "O 2.84 1.28 0.05 → 2.73 1.30 0.06", "Hf -3.90 2.39 1.09 → -3.90 2.50 1.15"]}, "run_times": ["r²SCAN single point, in the DFT code, 2 runs (97 atoms): 35 to 38 s each on 16 vCPUs (AMD EPYC).", "HSE06 single point, in the DFT code, 2 runs (97 atoms): 258 to 323 s each on 16 vCPUs (AMD EPYC).", "RPA+ single point on r²SCAN's orbitals, in the DFT code, 2 runs (97 atoms): 4,914 to 6,259 s each on 60 vCPUs (Intel Xeon).", "RPA+ single point on HSE06's orbitals, in the DFT code, 2 runs (97 atoms): 6,765 to 7,524 s each on 60 vCPUs (Intel Xeon)."]}